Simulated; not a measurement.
{"formula": "BaSrCo2O6", "space_group": "P-6m2", "property": "magnetic ordering temperature, exchange couplings and magnons", "method": {"name": "r²SCAN+U (U = 2.3 eV on Co) fit to collinear orders' energies, with a classical Monte Carlo", "program": "The DFT code and UppASD 6.0.2", "known_error": "On oxides and fluorides with a U it was mostly too low, and came within a quarter of the measured ordering temperature for 7 of 9 in our first test but only 1 of 11 in a second, where it gave 0.1 to 2 times the measured one, and it was far too high for a ferromagnetic iodide."}, "notes": ["These values belong to the calculated collinear order, which may well not be the real one, and another order would have others.", "The couplings are from the energies of collinear orders, with the relaxed crystal held. 14 runs were made, in cells of up to 20 atoms. The k-meshes have 40 to 80 points.", "The Curie–Weiss temperature is much rougher than an ordering temperature, and can have the wrong sign where couplings compete.", "A coupling's neighbours are the number of such pairs that an atom of its first site has, on average.", "With the same couplings, quantum spins S would have mean-field and Curie–Weiss temperatures (S + 1)/S times as large as these classical ones.", "With a U the couplings and magnons may still be too strong. Classical spins order too low, which can hide that in the temperature.", "The remaining notes are on the crystal's structure and ground state.", "In our tests on oxides, the gap in r²SCAN with a U missed measured ones by 0.5 eV on average, and was about as often too wide as too narrow.", "r²SCAN+U can choose the wrong magnetic order, or give one to a crystal that really has none."], "caution": "Some of these results are doubtful; see the notes after them.", "values": {"curie_temperature_K": null, "mean_field_temperature_K": 161, "curie_weiss_temperature_K": 161, "model_keeps_the_order": true, "magnon_bandwidth_meV": 151, "mean_spins_with_what_they_induce_μB": {"Co": 1.0}, "chief_couplings": [{"pair": "Co–Co", "distance_Å": 2.37, "neighbours": 2, "J_meV": 18.8}, {"pair": "Co–Co", "distance_Å": 4.74, "neighbours": 2, "J_meV": 1.9}]}, "structure": {"cell": {"a": 5.547, "c": 4.736}, "sites": [["Ba", "1a", 0, 0, 0], ["Sr", "1d", "1/3", "2/3", 0.5], ["Co", "2i", "2/3", "1/3", 0.2496], ["O", "3j", 0.5153, 0.4847, 0], ["O", "3k", 0.8172, 0.1828, 0.5]], "relaxed_in": "r²SCAN+U (U = 2.3 eV on Co)", "starting_structure": "a calculated one from the Materials Project"}, "ground_state": {"method": "r²SCAN+U", "program": "dft", "energy_above_hull_meV_per_atom": 21, "magnetic_order": "ferromagnetic", "kind_of_order_is_decided_in_this_method": false}, "notes_on_the_results": {"notes": ["They are fitted to E = −Σ J e·e over pairs of unit vectors, so a positive J favours parallel spins. There are 7 couplings, out to 7.3 Å, which take in those of longer bonds. Of the couplings, 4 are too small to tell from none, and taken as none. The fit has no separate term for 2 bonds within that reach. The fit misses the energies by 0.44 meV per spin, where those energies span 38 meV per spin. So large a misfit could hide weak couplings that matter, so the results are rough.", "All of one atom's couplings add up to: Co +41.5 meV.", "In the model this order is stable against every small turn, so no spiral, canting or other order lies lower.", "In a classical Monte Carlo (UppASD) it orders at 5.0 K, against 161 K in mean field. Its couplings of over a twentieth of the strongest join the spins only into chains. The Monte Carlo's figure then rests on what little holds the order together, and on the shape of the sample that was simulated, so it isn't given as a value. Whether and where the real crystal orders would also depend on quantum fluctuations and on the anisotropy, which is left out.", "The magnons are from linear spin-wave theory without anisotropy, and some spins twist almost freely, at least in one direction, so no stiffness is given for the long waves.", "The remaining notes are on the crystal's structure and ground state.", "The magnetic order is undecided, since the lowest states are too close to rank with confidence."]}, "run_times": {"this_property": ["r²SCAN+U single point, 13 runs (spin-polarised): from 21 s (10 atoms, 80 k-points) to 64 s (20 atoms, 48 k-points) on 4 vCPUs (AMD EPYC), summing to 8.3 min.", "r²SCAN+U single point (20 atoms, 45 k-points, spin-polarised): 34 s on 16 vCPUs (AMD EPYC).", "UppASD, classical Heisenberg Monte Carlo temperature scan with the model's ground state and spin waves (2 spins and 4 couplings per cell, supercells of some thousands of spins): 35 s on 16 vCPUs (AMD EPYC).", "Together these used 52 vCPU-minutes."]}}